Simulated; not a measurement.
{"formula": "CuAu4Ge", "space_group": "C2/m", "property": "Bader charges", "method": {"name": "r²SCAN, with Bader's analysis of the density", "program": "our DFT code", "known_error": "In our tests on over 100 crystals, our DFT code's and VASP's mean charges of an element differed by 0.01 e in the median, and by about 0.3 e at most, in perchlorates, where our DFT code's match a calculation with all the electrons."}, "notes": ["A Bader charge is not an oxidation state: in a salt it's usually smaller, and in an alloy it also counts how the atoms share the space.", "Our own script averages the atoms' charges, and gives any maximum of the density on a bond between two like atoms of a non-metal or metalloid to those atoms.", "Electrons between the atoms, as in an electride, count as an atom's unless the density has a maximum there.", "The values leave out spin–orbit coupling."], "structure": {"cell": {"a": 7.911, "b": 4.565, "c": 5.826, "beta": 91.93}, "sites": [["Cu", "2a", 0, 0, 0], ["Au", "4i", 0.1708, 0, 0.6118], ["Au", "4i", 0.3348, 0, 0.086], ["Ge", "2d", 0, 0.5, 0.5]], "relaxed_in": "r²SCAN", "starting_structure": "a calculated one from the Alexandria database"}, "values": {"mean_charges_e": {"Cu": 0.39, "Au": -0.24, "Ge": 0.56}, "mean_basin_volumes_Å3": {"Cu": 12.2, "Au": 19.5, "Ge": 14.8}}, "ground_state": {"method": "r²SCAN", "program": "our DFT code", "energy_above_hull_meV_per_atom": 103, "magnetic_order": "none"}, "run_times": {"this_property": ["Our DFT code, r²SCAN single point with Bader charges (6 atoms, 847 k-points): 90 s on 4 vCPUs (Intel Xeon)."]}}